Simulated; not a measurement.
{"material": "amorphous HfO₂", "defect": "Y in place of Hf", "method": "These results are calculated by density functional theory, in the hybrid HSE06 unless a key names another functional. The film is modelled by 6 periodic cells, with no surface, which were chosen from 12 for a low energy and a wide gap. First the learned potential PET-MAD-S 1.6 quenched them from the melt at about 70 K/ps, with springs to keep hot anions from pairing. r²SCAN then aged each by keeping whichever of over 100 local disturbances lowered it, and r²SCAN+rVV10 relaxed it to zero stress. Plain r²SCAN then relaxed its atoms once more. Each site is a random Hf atom of a cell. The film only relaxes about the defect, and isn't melted or annealed with it, so an impurity that was there during growth may be bonded otherwise. Our plane-wave PAW DFT code relaxed each charge at fixed volume and spin, first in r²SCAN (500 eV) from distorted starts and from the neighbouring charges' structures, and then in HSE06 (450 eV) from the best of those, at Γ. Spin–orbit coupling and zero-point motion are left out. Charged cells have Kumagai and Oba's correction, and vertical levels that of Gake et al., both in our own code, with the film's dielectric constants from perturbation theory in r²SCAN, at Γ in one to three of its cells.", "known_error": "In our tests, mostly on vacancies, H and main-group guests in oxides and nitrides, a site's thermodynamic level in HSE06 moved by 0.05 eV in VASP at the same structures (root mean square), by 0.2 in a cell four times as large, and by 0.2 with 60% more starts, which moved a mean of six sites by 0.1. Most hardly moved, and a few by 1 eV or more. Those starts moved HSE06's vertical levels by 0.4 eV, and formation energies in both HSE06 and r²SCAN by 0.2, apart from two sites in Si₃N₄. Where we compared them, HSE06's gaps of such cells lay from about 1.5 eV under measured ones (SiO₂ and AlN) to about 1 over (Nb₂O₅), so whether a level near an edge is in a real film's gap isn't settled.", "check_against_measurements": "In HSE06, eleven vertical levels in amorphous oxides were 0.9 eV from measured absorption, photoemission and detrapping energies (root mean square), which misses our bar of 0.6, though an absorption also has the attraction that these leave out. The error in a change was 1.2 eV, against 2.1 for predicting none. HSE06's thermodynamic levels in two silicate glasses failed against redox potentials in melts: under 80% of pairs were in order, and changes were worse than predicting none. A melt compensates each charge and these cells don't, and the errors follow the defect's charge, by about 1 eV for each unit.", "definitions": "A level is the Fermi level at which two relaxed charges are equal in energy, whatever barrier lies between them. A vertical level keeps the atoms of its first charge, and has no attraction between electron and hole. Each method's edges are its own highest filled and lowest empty levels of the same cell with nothing added. They can be tail states, and they and the film's own traps can lie on the miscoordinated atoms that a fast quench leaves. U is the level at which a charge gains an electron less that at which it loses one. It is given only at sites where every carrier is on or beside the defect, and the spin on the Y changes in both steps with no bond between anions made or broken, so its mean needn't be the difference of the mean levels. A carrier counts as spread if under about half of it lies in a sphere of 15 atoms' volume. So small a cell can't hold a shallow, hydrogen-like state. A state with no unpaired electron is spin-restricted. Each method has its own state of each charge, which is the lowest that it found, except that one with a spread carrier has to be 0.7 eV lower to count, and one with a carrier trapped elsewhere 0.5 eV. Charges that weren't tried can be lower, as the film itself can trap further carriers. A bond is any contact within 0.45 Å of the covalent radii's sum that no third atom bridges at over 80°. Formation energies have the Fermi level at the method's own valence edge, and exchange atoms with hcp Y and hcp Hf. They leave out what the glass itself gained, where undoing the defect shows a gain. If the Y held all the change, its formal valence would be the charge plus 4. An atom's spin or share is that in its Voronoi cell.", "charges_tried": ["0", "−1"], "site": "5 of 6", "place_angstrom": [2.11, 5.66, 0.87], "bonds_of_the_Hf_that_was_there_in_r2scan": "O at 2.01, O at 2.02, O at 2.08, O at 2.08, O at 2.14, O at 2.39 Å", "the_host_cells_atoms_by_number_of_bonds_in_r2scan": {"Hf": {"5": 1, "6": 17, "7": 16, "8": 1, "9": 1}, "O": {"2": 2, "3": 48, "4": 22}}, "structure_before_relaxing_made_from_the_r2scan_host": {"lattice_angstrom": [[11.121, 0.202, -0.323], [0.203, 11.042, -0.149], [-0.323, -0.149, 10.817]], "positions_angstrom": {"Hf1": [4.98, 5.27, 3.17], "Hf2": [10.66, 5.91, 9.07], "Hf3": [10.78, 9.32, 4.62], "Hf4": [8.72, 0.39, 9.89], "Hf5": [2.32, 7.56, 9.04], "Hf6": [1.1, 0.61, 3.82], "Hf7": [5.89, 2.84, 9.09], "Hf8": [9.4, 3.11, 7.99], "Hf9": [2.0, 3.44, 8.98], "Hf10": [10.93, 4.09, 4.29], "Hf11": [3.6, 10.79, 1.56], "Hf12": [7.27, 9.58, 3.83], "Hf13": [7.41, 6.51, 8.43], "Hf14": [3.95, 2.83, 0.96], "Hf15": [3.06, 3.45, 5.33], "Hf16": [5.07, 8.08, 0.46], "Hf17": [4.77, 7.04, 6.09], "Hf18": [9.9, 5.91, 1.85], "Hf19": [1.32, 6.04, 6.31], "Hf20": [1.15, 1.34, 0.29], "Hf21": [9.69, 2.65, 1.61], "Hf22": [2.74, 8.35, 3.7], "Hf23": [10.43, 8.99, 8.41], "Hf24": [6.66, 0.23, 1.15], "Hf25": [8.87, 1.4, 5.24], "Hf26": [3.83, 10.67, 5.91], "Hf27": [0.79, 0.04, 7.75], "Hf28": [7.2, 9.42, 6.94], "Hf29": [5.41, 1.33, 4.02], "Hf30": [8.52, 8.48, 0.38], "Hf31": [6.93, 5.32, 0.62], "Hf32": [4.43, 10.72, 9.2], "Hf33": [6.43, 3.91, 5.71], "Hf34": [0.59, 8.79, 1.26], "Hf35": [8.18, 6.65, 5.09], "O36": [8.67, 4.35, 1.07], "O37": [10.14, 7.97, 1.64], "O38": [5.57, 1.1, 10.1], "O39": [9.6, 5.77, 3.84], "O40": [1.12, 7.64, 5.08], "O41": [0.56, 7.69, 10.29], "O42": [5.56, 6.47, 1.66], "O43": [5.19, 10.17, 0.38], "O44": [9.01, 8.42, 4.2], "O45": [1.25, 2.38, 4.8], "O46": [3.94, 3.25, 9.78], "O47": [5.96, 7.8, 7.59], "O48": [0.91, 9.47, 3.23], "O49": [6.46, 4.76, 9.46], "O50": [1.7, 5.43, 9.55], "O51": [2.92, 0.15, 7.9], "O52": [0.31, 6.98, 7.92], "O53": [10.58, -0.02, 9.11], "O54": [3.12, 10.57, 3.61], "O55": [3.07, 6.75, 7.3], "O56": [9.07, 7.45, 9.44], "O57": [3.5, 6.95, 0.02], "O58": [9.49, 2.67, 3.74], "O59": [3.82, 1.52, 5.39], "O60": [0.0, 3.83, 8.78], "O61": [4.81, 3.33, 3.99], "O62": [5.56, 10.47, 4.6], "O63": [1.73, 7.18, 2.15], "O64": [0.06, 5.55, 0.54], "O65": [4.97, 1.23, 2.02], "O66": [7.13, 9.21, 1.81], "O67": [4.55, 5.03, 5.66], "O68": [10.21, 1.58, 6.78], "O69": [8.44, 3.38, 6.28], "O70": [6.57, 8.01, 5.03], "O71": [6.51, 7.24, 10.26], "O72": [10.36, 2.31, -0.39], "O73": [5.53, 10.49, 7.42], "O74": [10.8, 5.14, 6.0], "O75": [7.87, 2.03, 8.84], "O76": [2.0, 3.34, 0.27], "O77": [7.16, 0.42, 3.14], "O78": [8.53, 7.67, 6.91], "O79": [7.39, 10.06, 10.35], "O80": [1.75, 4.89, 4.66], "O81": [3.7, 8.69, 5.56], "O82": [8.36, -1.0, 8.35], "O83": [6.99, 5.67, 6.59], "O84": [2.42, 1.56, 2.18], "O85": [3.38, 4.58, 2.01], "O86": [4.05, 6.82, 4.01], "O87": [1.18, 1.61, 9.02], "O88": [6.84, 5.29, 4.09], "O89": [5.77, 3.83, 1.31], "O90": [3.92, 8.78, 2.04], "O91": [2.39, 3.99, 7.09], "O92": [8.87, 5.04, 8.53], "O93": [8.27, 1.39, 0.86], "O94": [10.12, 9.84, -0.04], "O95": [8.08, 10.58, 5.48], "O96": [11.11, 1.24, 1.8], "O97": [1.44, 9.28, 8.47], "O98": [1.82, 10.35, 0.72], "O99": [5.49, 3.0, 7.24], "O100": [10.67, 9.74, 6.53], "O101": [1.69, 10.79, 5.66], "O102": [6.91, 2.06, 5.01], "O103": [10.45, 11.26, 4.11], "O104": [3.31, 0.96, -0.1], "O105": [8.13, 6.72, 1.45], "O106": [3.96, 8.71, 9.39], "O107": [11.02, 4.19, 2.27], "Y108": [2.11, 5.66, 0.87]}}, "gap_in_hse06_ev": 5.72, "gap_in_r2scan_ev": 4.56, "levels": [{"charges": "0/−1", "above_valence_edge_in_hse06_ev": 0.63, "below_conduction_edge_in_hse06_ev": 5.08, "above_valence_edge_in_r2scan_ev": -0.03, "notes_on_hse06": ["Here the spin changes on the atoms beside the Y, and hardly on the Y itself."]}], "vertical_levels": [{"from_charge": "0", "to_charge": "−1", "above_valence_edge_in_hse06_ev": 2.24, "below_conduction_edge_in_hse06_ev": 3.48}], "states_in_hse06": [{"charge": "0", "unpaired_electrons": 1, "carriers": "on or beside the defect", "lowest_of_the_charges_tried_at_fermi_levels": "below 0.63 eV", "formation_energy_in_r2scan_ev": 2.29, "bonds_of_the_added_Y": "O at 2.20, O at 2.21, O at 2.24, O at 2.28, O at 2.29, O at 2.31 Å", "atoms_with_most_spin": [{"atom": "O63", "spin": 0.75, "from_the_added_atom_angstrom": 2.3, "bonds": "Hf at 2.18, Hf at 2.26, Y at 2.31 Å"}, {"atom": "O90", "spin": 0.22, "from_the_added_atom_angstrom": 3.8, "bonds": "Hf at 2.12, Hf at 2.12, Hf at 2.15 Å"}], "other_minima": [{"uncorrected_energy_over_this_in_hse06_ev": -0.39, "unpaired_electrons": 1, "carriers": "some trapped elsewhere in the film"}, {"uncorrected_energy_over_this_in_hse06_ev": 0.42, "unpaired_electrons": 1}], "unpaired_electrons_tried_in_either_method": [1], "starts": {"HSE06": 4, "r²SCAN": 9}, "largest_force_ev_per_angstrom": 0.012, "relaxed_positions_of_atoms_that_moved_over_0.15_angstrom": {"Hf7": [5.89, 2.88, 9.23], "Hf14": [4.05, 2.71, 0.81], "Hf22": [2.73, 8.45, 3.84], "O46": [3.86, 3.13, 9.6], "O61": [5.0, 3.35, 4.07], "O63": [1.85, 7.29, 2.22], "O85": [3.66, 4.33, 2.05], "O89": [5.94, 3.59, 0.66], "O90": [3.69, 8.67, 1.97], "O94": [10.05, 9.94, 0.17], "O99": [5.56, 3.12, 7.33], "O102": [6.9, 1.98, 5.16], "Y108": [2.11, 5.41, 0.91]}}, {"charge": "−1", "unpaired_electrons": 0, "lowest_of_the_charges_tried_at_fermi_levels": "above 0.63 eV", "formation_energy_in_r2scan_ev": 2.26, "correction_included_in_hse06_ev": 0.17, "bonds_of_the_added_Y": "O at 2.20, O at 2.21, O at 2.23, O at 2.25, O at 2.33, O at 2.38 Å", "unpaired_electrons_tried_in_either_method": [0], "starts": {"HSE06": 1, "r²SCAN": 7}, "largest_force_ev_per_angstrom": 0.01, "relaxed_positions_of_atoms_that_moved_over_0.15_angstrom": {"Hf7": [5.88, 2.87, 9.23], "Hf14": [4.0, 2.71, 0.82], "O42": [5.53, 6.31, 1.63], "O46": [3.86, 3.13, 9.63], "O61": [4.97, 3.33, 4.07], "O64": [-0.11, 5.56, 0.51], "O85": [3.63, 4.33, 2.05], "O89": [5.93, 3.58, 0.68], "O102": [6.89, 1.98, 5.15], "Y108": [2.07, 5.49, 0.99]}}]}